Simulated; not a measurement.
{"formula": "Hg2Os2O7", "space_group": "Fd-3m", "property": "electric field gradients and quadrupole couplings", "method": {"name": "r²SCAN", "program": "dft", "known_error": "These runs use the DFT code's usual PAW data, as the ground state did."}, "notes": ["The gradients are for atoms at rest. Vzz is the tensor's principal value of largest size. A coupling is the size of eQVzz/h, for the isotope's tabulated quadrupole moment Q (Stone, IAEA, INDC(NDS)-0833, 2021). A site's number counts its element's sites in the structure's order.", "Spin–orbit coupling is left out, which can move the gradients at and beside Hg and Os. In our tests it moved some heavy elements' by next to nothing, and Bi's in Bi₂Se₃ by over half.", "We haven't compared a gradient at Hg and Os with measurement, so the known error doesn't cover it.", "The gradient at Os depends on how its open d shell is filled, which spin–orbit coupling, left out here, can change. In our tests on four salts of Fe with nearly degenerate d orbitals, the splittings were mostly 1.6 to 3 times too large.", "The remaining notes are on the crystal's structure and ground state.", "Without a U, r²SCAN can turn an insulating oxide or halide with moments into a metal.", "The magnetic orders were compared without spin–orbit coupling, which is strong on Os, and can change which is lowest.", "r²SCAN can give a metal moments that are too large, or that the real one lacks, and can choose the wrong order."], "caution": "Some of these results are doubtful; see the notes after them.", "structure": {"origin_choice": 2, "cell": {"a": 10.285}, "sites": [["Hg", "16c", 0, 0, 0], ["Os", "16d", 0.5, 0.5, 0.5], ["O", "8a", 0.125, 0.125, 0.125], ["O", "48f", 0.4348, 0.125, 0.125]], "relaxed_in": "r²SCAN", "starting_structure": "a calculated one from the Materials Project"}, "values": {"sites": {"Hg": {"Vzz_1e21_V_per_m2": -25.9, "asymmetry": 0.07, "Vzz_axis": "along ⟨111⟩ (towards a neighbouring O)", "isotope": "201Hg", "quadrupole_coupling_size_MHz": 242, "highest_NQR_line_MHz": 121}, "Os": {"Vzz_1e21_V_per_m2": -5.03, "asymmetry": 0.52, "isotope": "189Os", "quadrupole_coupling_size_MHz": 105, "highest_NQR_line_MHz": 54.6}, "O1": {"Vzz_1e21_V_per_m2": -0.05, "asymmetry": 0.1, "isotope": "17O", "quadrupole_coupling_size_MHz": 0.033, "highest_NQR_line_MHz": 0.01}, "O2": {"Vzz_1e21_V_per_m2": 7.31, "asymmetry": 0.51, "isotope": "17O", "quadrupole_coupling_size_MHz": 4.52, "highest_NQR_line_MHz": 1.3}}}, "ground_state": {"method": "r²SCAN", "program": "dft", "energy_above_hull_meV_per_atom": 0, "magnetic_order": "antiferromagnetic"}, "notes_on_the_results": {"notes": ["Among the atoms of Hg, Vzz lies along 4 different directions.", "At Os, O1 and O2, a coarser mesh of k-points may change the gradient by up to a quarter, or by 0.04 × 10²¹ V/m² where it is small.", "The gradients are those of the magnetic state, whose order, uneven filling of the orbitals or slight distortion can give a site a gradient or an asymmetry that the structure's symmetry forbids. Where it makes a site's atoms differ, the largest is given. Vzz runs from +6.42 to +7.31 at O2. An NQR line leaves out the hyperfine field of that order, which would split it.", "The remaining notes are on the crystal's structure and ground state.", "In its magnetic order, a distortion shifts atoms by up to 0.06 Å, which is averaged out in the structure that is given."]}, "run_times": {"this_property": ["r²SCAN single point with electric field gradients (44 atoms, 245 k-points, spin-polarised): 2.7 min on 16 vCPUs (Intel Xeon).", "r²SCAN single point with electric field gradients on a coarser k-mesh as a check (44 atoms, 96 k-points, spin-polarised): 69 s on 16 vCPUs (Intel Xeon).", "Together these used 62 vCPU-minutes."]}}